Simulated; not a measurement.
{"series": "Core levels after adsorption of light diatomic gases on amorphous HfO₂ with 6.7 F per nm²", "what_changes": "the molecule", "about": "These values are gathered from the members' own records, and the series may have further members that aren't given here. A pair of members is compared in the methods that have both. The methods disagree on it if two put it in opposite orders, each by more than any stated margin, and it's otherwise too close to tell if one is within that margin. Signs are counted likewise. A percentage is null where the mean size is within the margin. Agreement between methods doesn't show that they're right.", "quantities": [{"quantity": "shift from the substrate's own line, of a surface atom that the species has changed, in eV", "methods_and_checks": ["Plane-wave PAW DFT in VASP 6.6.1, as the difference of total energies with and without a core hole, corrected on a surface for the hole's periodic images. Each functional takes the same structure, which r²SCAN+rVV10 in our DFT code relaxed, mostly from a learned potential's proposal. Each element's binding energies are tied to one measured line, so the functionals' agreement on their size shows little, and it's their changes between members that test them. The runs have a frozen core, and on our test molecules r²SCAN's 2p shifts of Al, Si, P and S were on average 6 to 7% larger than all-electron PySCF's, by up to 0.6 eV, and some metals' were off by as large a share or more. A small shift whose initial- and final-state parts nearly cancel can be off by a larger one. A member with unlike atoms of an element gives the sort that its note names. Unless the quantity names an element, that atom can be of another element from one member to the next, as the one that binds comes first. Outside metals each face has its own zero, its vacuum level, so a change of binding energy between faces includes that of their potentials, and spectra wouldn't show it as it stands. Members can differ in their site and coverage, and their own records have the known errors."], "members": [{"member": "N2", "note": "4f7/2 of surface Hf bonded to 3 O and 4 F, and to N of the species; its sort is unchecked against measurements", "r²SCAN": 0.94, "HSE06": 0.98, "PBEsol": 0.88}, {"member": "CO", "note": "4f7/2 of surface Hf bonded to 3 O and 3 F, and to C of the species; its sort is unchecked against measurements", "r²SCAN": 0.79, "HSE06": 0.82, "PBEsol": 0.73}], "agreement": {"margin": 0.1, "all methods": {"on_each_member's_sign": {"agree": 2, "disagree": 0}, "on_each_pair's_order": {"agree": 1, "disagree": 0}}, "HSE06 against r²SCAN": {"on_each_member's_sign": {"agree": 2, "disagree": 0}, "on_each_pair's_order": {"agree": 1, "disagree": 0}, "mean_difference": 0.035, "mean_absolute_difference_as_percent_of_the_mean_size": 4.0, "mean_absolute_difference_in_changes_between_members_as_percent_of_their_mean_size": 6.7}, "PBEsol against r²SCAN": {"on_each_member's_sign": {"agree": 2, "disagree": 0}, "on_each_pair's_order": {"agree": 1, "disagree": 0}, "mean_difference": -0.06, "mean_absolute_difference_as_percent_of_the_mean_size": 6.9, "mean_absolute_difference_in_changes_between_members_as_percent_of_their_mean_size": 0.0}}}]}